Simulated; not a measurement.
{"formula": "YRh3In2", "space_group": "P-3m1", "property": "electric field gradients and quadrupole couplings", "method": {"name": "r²SCAN", "program": "dft", "known_error": "In our tests on 74 crystals, 83 quadrupole couplings of various elements lay typically 10% from the measured ones, and within 25% four times in five, though small ones can be far off."}, "notes": ["The gradients are for atoms at rest. Vzz is the tensor's principal value of largest size. A coupling is the size of eQVzz/h, for the isotope's tabulated quadrupole moment Q (Stone, IAEA, INDC(NDS)-0833, 2021). A site's number counts its element's sites in the structure's order.", "Spin–orbit coupling is left out, which can move the gradients at and beside In. In our tests it moved some heavy elements' by next to nothing, and Bi's in Bi₂Se₃ by over half."], "caution": "Some of these results are doubtful; see the notes after them.", "values": {"sites": {"Y": {"Vzz_1e21_V_per_m2": -0.37, "asymmetry": 0.0}, "Rh1": {"Vzz_1e21_V_per_m2": -1.59, "asymmetry": 0.0}, "Rh2": {"Vzz_1e21_V_per_m2": 2.9, "asymmetry": 0.0}, "Rh3": {"Vzz_1e21_V_per_m2": -0.93, "asymmetry": 0.0}, "In1": {"Vzz_1e21_V_per_m2": 1.86, "asymmetry": 0.0, "Vzz_axis": "along c (towards a neighbouring Rh)", "isotope": "115In", "quadrupole_coupling_size_MHz": 34.7, "highest_NQR_line_MHz": 5.78}, "In2": {"Vzz_1e21_V_per_m2": -2.54, "asymmetry": 0.0, "Vzz_axis": "along c (towards a neighbouring Rh)", "isotope": "115In", "quadrupole_coupling_size_MHz": 47.3, "highest_NQR_line_MHz": 7.89}, "In3": {"Vzz_1e21_V_per_m2": 0.27, "asymmetry": 0.0, "Vzz_axis": "along c (towards a neighbouring Rh)", "isotope": "115In", "quadrupole_coupling_size_MHz": 5.12, "highest_NQR_line_MHz": 0.853}}}, "structure": {"cell": {"a": 4.618, "c": 11.343}, "sites": [["Y", "2d", "1/3", "2/3", 0.1697], ["Rh", "2c", 0, 0, 0.2607], ["Rh", "2d", "1/3", "2/3", 0.4233], ["Rh", "2d", "1/3", "2/3", 0.9165], ["In", "1a", 0, 0, 0], ["In", "1b", 0, 0, 0.5], ["In", "2d", "1/3", "2/3", 0.6658]], "relaxed_in": "r²SCAN", "starting_structure": "a calculated one from the Alexandria database"}, "ground_state": {"method": "r²SCAN", "program": "dft", "energy_above_hull_meV_per_atom": 11, "magnetic_order": "none"}, "notes_on_the_results": {"notes": ["By Löwdin's projections, In1's p orbital along the axis of Vzz holds 0.76 electrons, and the two across it 0.75 each on average; In2's p orbital along the axis of Vzz holds 0.72 electrons, and the two across it 0.71 each on average; In3's p orbital along the axis of Vzz holds 0.72 electrons, and the two across it 0.73 each on average. These counts move charge from anions to cations, so they compare only between sites with like neighbours, and to about 0.03 electron. In our tests an imbalance of under 0.2 electron followed the gradient poorly.", "At Y, Rh1, Rh2 and Rh3, a coarser mesh of k-points may change the gradient by up to a quarter, or by 0.04 × 10²¹ V/m² where it is small."]}, "run_times": {"this_property": ["r²SCAN single point with electric field gradients, 2 runs (12 atoms): 8 s (605 k-points) and 15 s (1,125 k-points) on 16 vCPUs (AMD EPYC).", "r²SCAN single point (12 atoms, 605 k-points): 10 s on 16 vCPUs (AMD EPYC).", "Together these used 8.8 vCPU-minutes."]}}